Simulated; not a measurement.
{"formula": "Zn2Ge2As3P", "space_group": "C2", "property": "point defect", "of": {"defect": "interstitial H"}, "method": {"name": "r²SCAN supercell at one k-point, searched from several starting structures in PBEsol, corrected for its size, and set against HSE06's band edges", "program": "VASP 6.6.1, with our DFT code for the band edges and the permittivity, and pydefect 0.10.1 for the correction", "known_error": "Hydrogen's levels were 0.07 eV from measured ones on average in eight semiconductors; formation energies were 0.5 eV off for Schottky and Frenkel pairs, nearly all in halides, and a like calculation of neutral oxygen vacancies was 0.8 eV off."}, "notes": ["Charges from +1 to −1 were calculated, in a supercell of 48 atoms whose images lie 10.5 Å apart. There, at one mean-value k-point, away from Γ, VASP relaxed eleven defect structures with PBEsol, and then, with r²SCAN, the best at each charge that the defect held. A relaxation stops, often at its first step in the second functional, once it is predicted to gain under 4 meV more in the first or 8 meV in the second, and that gain is counted. One that runs out of steps may have up to 50 meV left. The size correction (after Kumagai and Oba) uses a static permittivity of 14.0 to 14.5 by axis.", "H₂ is taken as no richer than at 1000 K and 1 bar, and all else is at 0 K.", "Only its likeliest places were calculated, so a lower one may have been missed. Only the nearest neighbours are listed, so longer bonds may be left out."], "values": {"host_band_gap_eV": 1.35, "stable_charges": [1, -1], "transition_levels": [{"charges": "+1/-1", "above_valence_band_eV": 0.9, "below_conduction_band_eV": 0.45}], "formation_energy_with_fermi_level_at_valence_band_top_eV": {"+1": 1.06, "-1": 2.87}, "formation_energy_with_fermi_level_in_mid_gap_eV": 1.74, "growth_for_these_energies": {"favours_the_defect": "most", "chemical_potentials_from_elements_at_0_K_eV": {"H": -0.71}, "in_equilibrium_with": ["H₂ gas at 1000 K and 1 bar"]}}, "structure": {"cell": {"a": 12.393, "b": 5.625, "c": 5.605, "beta": 116.63}, "sites": [["Zn", "4c", 0.1208, 0, 0.8612], ["Ge", "4c", 0.1236, 0.4862, 0.3786], ["As", "2a", 0, 0.7392, 0], ["As", "4c", 0.2499, 0.2404, 0.2488], ["P", "2b", 0, 0.2484, 0.5]], "relaxed_in": "r²SCAN", "starting_structure": "a calculated one from the Open Quantum Materials Database"}, "ground_state": {"method": "r²SCAN", "program": "our DFT code", "energy_above_hull_meV_per_atom": 3, "magnetic_order": "none"}, "notes_on_the_results": {"notes": ["Aligned by the mean electrostatic potential, HSE06's valence-band top lies 0.21 eV below r²SCAN's, and its conduction-band bottom 0.23 eV above r²SCAN's, whose gap is 0.92 eV with the supercell's settings. Unless it is said below, a deep level stays put while those edges move, so its depth changes by that edge's shift.", "The level (+1/−1) takes more than one electron at once (negative U), and there the charge 0 lies 0.44 eV higher by a hydrogen-like estimate.", "At a charge of +1, it has 1 P at 1.39 Å. At a charge of −1, it has 1 Ge at 1.57 Å.", "The remaining notes are on the crystal's structure and ground state.", "At its size, the gap in r²SCAN is typically 20 to 40% too narrow, by our tests, and can be under half the real one."]}, "run_times": {"this_property": ["Our DFT code, r²SCAN single point (8 atoms, 48 k-points): 7 s on 4 vCPUs (AMD EPYC).", "Our DFT code, HSE06 single point with band energies (8 atoms, 5×5×5 k-mesh, bands at 3 k-points): 2.2 min on 16 vCPUs (AMD EPYC).", "Our DFT code, r²SCAN single point with band energies (8 atoms, 5×5×5 k-mesh, bands at 4 k-points): 10 s on 4 vCPUs (AMD EPYC).", "Our DFT code, r²SCAN DFPT Γ-point phonons, permittivity and Born charges with their ground state (8 atoms, 128 k-points, 432-point k-mesh for the density and further k-points of its own for the field's response): 2.5 min on 16 vCPUs (AMD EPYC).", "pydefect, finite-size charge corrections, 11 runs: 2 to 3 s each on 4 vCPUs (AMD EPYC), summing to 28 s.", "Its runs, timed or not, include those on the perfect crystal, and any on an element, but not those behind its hull of competing phases."]}}